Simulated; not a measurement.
{"material": "Sc₅Si₃ on InGaAs₂(110)", "family": "metallic compounds on III–V and II–VI semiconductors", "design": {"semiconductor": "InGaAs2", "face": "(110)", "contact": "Sc5Si3"}, "name": "Sc₅Si₃ on InGaAs₂(110)", "semiconductor": "InGaAs2", "semiconductor_face": "(110)", "contact": "Sc5Si3", "contact_structure": "Mn₅Si₃ type", "contact_space_group": "P6_3/mcm", "spin": "none, so any magnetic order is left out", "terminating_element": null, "segregated_element": null, "method": "Periodic cells of alternating semiconductor and contact, each with two interfaces and its own orientation of the contact, which takes the strain. The learned potential PET-MAD chose each cell's endings and arrangement. Our DFT code then relaxed all but the semiconductor's middle in r²SCAN (PAW, 480 eV). A barrier joins r²SCAN's Fermi level to the bulk's HSE06 band edges through the electrostatic potential in that middle, with spin–orbit coupling in the valence edge. It and the interface energy are means of the cell's two interfaces. The interface energy is against the bulk semiconductor and the strained contact, whose strain energy is the learned potential's, at the chemical potentials given, which are in the middle of any range that is left free, and against the pure element for any added atoms. That with no reservoir has each cell at the potentials that favour it least, of those that the two crystals allow with the difference between the two mixed elements held as given. A relaxation has settled once its forces are under 0.12 eV/Å and the next step promises under 0.03 eV, or once they are under 0.35 eV/Å and two steps have gained under 0.03 eV.", "check_against_measurements": {"summary": "This method failed its comparison with measurements on such contacts. Against 47 published barriers of cleanly laid contacts on III–V crystals, nearly all pure metals and two on an antimony-covered face, it was 0.30 eV off (root mean square), and 0.19 eV too low on average. The difference between two contacts on one crystal was 0.22 eV off, which is worse than the 0.17 eV of predicting none, though the difference between two semiconductors under one metal did beat that. These compounds, the ordered alloys and interface energies are unchecked. So these values are this method's, and aren't known to be a real contact's.", "properties": {}}, "notes": ["arsenic's chemical potential is against its layers as r²SCAN relaxed them, which lie much further apart than in grey arsenic", "every interface is clean and at 0 K; the search lets the outer 3 to 4 Å of each crystal mix, which for a reactive metal can take up most or all of the contact, as that may be only 11 Å thick", "the search is short and can miss the lowest arrangement, and the barriers have no image lowering or band bending", "the k-mesh is shifted to leave out the zone's centre, so states at a band's very edge aren't sampled; a negative barrier means that the Fermi level lies in the band, and its size is rough", "VASP supplied the band edges' small steps from the k-mesh to the true extrema, and the spin–orbit shift", "the two mixed elements' chemical potentials differ as the energies of formation of InAs and GaAs do, or as nearly as the contact allows", "InGaAs₂ is an ordered crystal, which stands for the alloy with equal parts"], "caution": "Some of these results are doubtful; see the notes after them.", "electron_barrier_eV": -0.13, "hole_barrier_eV": 0.65, "hse06_band_gap_eV": 0.52, "interface_energy_J_per_m2": -0.52, "interface_energy_with_no_reservoir_J_per_m2": 0.54, "values_are": "means over the cells", "cells_without_a_result": 0, "barrier_standard_error_eV": 0.23, "barrier_standard_error_is": "from the difference between a cell's two interfaces", "chemical_potentials_against_the_elements_eV": {"In": -0.36, "Ga": -0.49, "As": -0.36, "Sc": -0.67, "Si": -1.11}, "cells": [{"contact_face": "(10-10)", "contact_strains_percent": [5.3, 1.5], "area_angstrom2": 49.2, "formula": "As26Ga12In12Sc22Si8", "electron_barrier_eV": -0.13, "hole_barrier_eV": 0.65, "interface_energy_J_per_m2": -0.52, "rough_electron_barriers_at_the_semiconductors_upper_and_lower_faces_from_the_field_in_its_middle_eV": [0.11, -0.36], "k_mesh": [4, 4, 1], "largest_force_eV_per_angstrom": 0.079, "relaxation_settled": true, "thickest_mixed_layer_angstrom": 3.1, "contact_atoms": 30, "contact_atoms_over_3.6_angstrom_from_the_semiconductors": 16, "structure_from_the_learned_potential": {"lattice_angstrom": [[0.0, 5.92, 0.0], [-8.308, 0.0, 0.0], [-3.52, 1.579, 38.288]], "species": ["Sc", "Si", "Sc", "Si", "Sc", "Sc", "Sc", "Sc", "As", "Ga", "As", "As", "As", "In", "In", "Ga", "Ga", "As", "As", "As", "In", "As", "In", "Ga", "As", "Ga", "As", "As", "In", "As", "In", "Ga", "As", "Ga", "As", "As", "In", "As", "In", "Ga", "As", "Ga", "As", "As", "As", "In", "In", "Ga", "Ga", "As", "As", "As", "In", "Sc", "Sc", "In", "As", "As", "Ga", "As", "Sc", "Sc", "Sc", "Sc", "Sc", "Si", "Si", "Sc", "Sc", "Sc", "Sc", "Sc", "Si", "Si", "Si", "Si", "Sc", "Sc", "Sc", "Sc"], "cartesian_positions_angstrom": [[-6.734, 1.771, -14.383], [-1.396, 1.736, -14.346], [-2.592, 4.668, -14.294], [-7.835, 4.619, -14.297], [-3.758, 1.747, -12.817], [-5.668, 4.72, -12.547], [-0.361, 6.098, -12.092], [-0.567, 3.152, -11.978], [-6.34, 1.687, -11.762], [-2.999, 4.957, -11.686], [-2.213, 1.396, -10.814], [-8.254, 4.632, -9.572], [-4.231, 4.662, -9.441], [-6.223, 2.919, -9.352], [-2.121, 3.196, -8.952], [-8.279, 5.867, -7.321], [-4.167, 5.934, -7.274], [-6.238, 1.349, -7.292], [-2.049, 1.303, -7.188], [-4.154, 4.557, -5.193], [-6.231, 2.96, -5.193], [-8.308, 4.557, -5.193], [-2.077, 2.96, -5.193], [-4.154, 0.0, -3.116], [-6.231, 1.363, -3.116], [-8.308, 0.0, -3.116], [-2.077, 1.363, -3.116], [-4.154, 4.557, -1.038], [-6.231, 2.96, -1.038], [-8.308, 4.557, -1.038], [-2.077, 2.96, -1.038], [-4.154, 0.0, 1.038], [-6.231, 1.363, 1.038], [-8.308, 0.0, 1.038], [-2.077, 1.363, 1.038], [-4.154, 4.557, 3.116], [-6.231, 2.96, 3.116], [-8.308, 4.557, 3.116], [-2.077, 2.96, 3.116], [-4.154, 0.0, 5.193], [-6.231, 1.363, 5.193], [-8.308, 0.0, 5.193], [-2.077, 1.363, 5.193], [-4.142, 4.524, 7.18], [0.001, 4.479, 7.215], [-6.212, 2.91, 7.345], [-2.082, 2.871, 7.37], [-4.227, 5.93, 9.163], [-8.309, 5.786, 9.228], [-6.268, 1.432, 9.56], [-2.101, 1.35, 9.583], [-4.472, 4.145, 10.79], [-7.326, 4.2, 11.392], [-0.286, 1.356, 11.591], [-5.144, 2.096, 12.174], [-2.685, 5.182, 12.348], [-6.768, 6.228, 13.262], [-1.482, 2.942, 13.392], [-2.341, 0.652, 14.577], [-5.619, 3.25, 14.684], [-8.227, 4.765, 14.915], [-8.054, 1.834, 15.113], [-5.044, 6.236, 15.436], [-3.048, 3.285, 15.56], [-1.94, 0.326, 17.204], [-7.208, 6.187, 17.234], [-0.778, 3.341, 17.234], [-6.057, 3.334, 17.255], [-4.979, 0.345, 18.856], [-3.002, 3.299, 18.862], [-8.151, 1.818, 19.438], [-8.156, 4.785, 19.5], [-2.36, 0.354, 19.881], [-5.614, 3.284, 19.889], [-6.518, 0.354, 21.309], [-1.469, 3.284, 21.286], [-3.993, 1.815, 21.741], [-3.993, 4.784, 21.699], [-7.144, 3.294, 22.295], [-0.827, 0.353, 22.354]]}, "structure_relaxed_in_r2scan": {"lattice_angstrom": [[0.0, 5.92, 0.0], [-8.308, 0.0, 0.0], [-3.503, 1.569, 38.29]], "species": ["Sc", "Si", "Sc", "Si", "Sc", "Sc", "Sc", "Sc", "As", "Ga", "As", "As", "As", "In", "In", "Ga", "Ga", "As", "As", "As", "In", "As", "In", "Ga", "As", "Ga", "As", "As", "In", "As", "In", "Ga", "As", "Ga", "As", "As", "In", "As", "In", "Ga", "As", "Ga", "As", "As", "As", "In", "In", "Ga", "Ga", "As", "As", "As", "In", "Sc", "Sc", "In", "As", "As", "Ga", "As", "Sc", "Sc", "Sc", "Sc", "Sc", "Si", "Si", "Sc", "Sc", "Sc", "Sc", "Sc", "Si", "Si", "Si", "Si", "Sc", "Sc", "Sc", "Sc"], "cartesian_positions_angstrom": [[-6.775, 1.782, -14.383], [-1.385, 1.739, -14.349], [-2.601, 4.674, -14.286], [-7.888, 4.627, -14.302], [-3.772, 1.75, -12.804], [-5.698, 4.706, -12.59], [-0.384, 6.128, -12.116], [-0.622, 3.144, -12.05], [-6.356, 1.715, -11.754], [-3.04, 4.94, -11.706], [-2.22, 1.383, -10.778], [-8.204, 4.672, -9.599], [-4.209, 4.626, -9.416], [-6.222, 2.912, -9.356], [-2.046, 3.228, -8.966], [-8.278, 5.873, -7.328], [-4.162, 5.925, -7.298], [-6.238, 1.348, -7.279], [-2.041, 1.312, -7.196], [-4.154, 4.557, -5.193], [-6.231, 2.96, -5.193], [-8.308, 4.557, -5.193], [-2.077, 2.96, -5.193], [-4.154, 0.0, -3.116], [-6.231, 1.363, -3.116], [-8.308, 0.0, -3.116], [-2.077, 1.363, -3.116], [-4.154, 4.557, -1.038], [-6.231, 2.96, -1.038], [-8.308, 4.557, -1.038], [-2.077, 2.96, -1.038], [-4.154, 0.0, 1.038], [-6.231, 1.363, 1.038], [-8.308, 0.0, 1.038], [-2.077, 1.363, 1.038], [-4.154, 4.557, 3.116], [-6.231, 2.96, 3.116], [-8.308, 4.557, 3.116], [-2.077, 2.96, 3.116], [-4.154, 0.0, 5.193], [-6.231, 1.363, 5.193], [-8.308, 0.0, 5.193], [-2.077, 1.363, 5.193], [-4.122, 4.512, 7.167], [0.01, 4.48, 7.195], [-6.202, 2.922, 7.348], [-2.06, 2.864, 7.39], [-4.207, 5.918, 9.162], [-8.255, 5.737, 9.259], [-6.242, 1.435, 9.526], [-2.082, 1.316, 9.562], [-4.438, 4.226, 10.868], [-7.287, 4.22, 11.415], [-0.263, 1.395, 11.578], [-5.134, 2.104, 12.136], [-2.544, 5.206, 12.354], [-6.769, 6.254, 13.254], [-1.55, 2.881, 13.382], [-2.396, 0.652, 14.601], [-5.665, 3.255, 14.659], [-8.271, 4.756, 14.833], [-8.086, 1.818, 15.159], [-5.086, 6.251, 15.439], [-3.077, 3.275, 15.576], [-1.943, 0.303, 17.208], [-7.268, 6.143, 17.235], [-0.756, 3.389, 17.237], [-6.076, 3.353, 17.238], [-4.989, 0.348, 18.85], [-3.019, 3.295, 18.868], [-8.158, 1.815, 19.414], [-8.172, 4.784, 19.531], [-2.366, 0.37, 19.888], [-5.643, 3.273, 19.879], [-6.517, 0.361, 21.309], [-1.494, 3.257, 21.284], [-4.022, 1.812, 21.741], [-4.005, 4.785, 21.673], [-7.16, 3.29, 22.289], [-0.835, 0.372, 22.346]]}}], "notes_on_the_results": {"notes": ["in cell 1 the two interfaces together are rich in the semiconductor's anions, as the search could choose among a face's endings and add atoms; a real contact with fewer to draw on could have another barrier", "at electron barriers under 0.17 eV the Fermi level is inside r²SCAN's own conduction band, whose electrons may hold the barrier up", "in its cell the two crystals have mixed, so the interface isn't abrupt: the barrier there is that of the mixed layer found, and not of the contact's own crystal and face, and the interface energy includes the heat of that reaction, as far as this thin cell and short search let it go", "the search could add or remove atoms at the chemical potentials given, as if from a reservoir, and the interface energy includes what that gained; had the two crystals been their only source, with pure elements left over or the alloy's proportions shifted, the same cells would give 0.54 J/m², or less if those elements reacted in turn", "the calculated gap is 0.2 to 0.4 eV narrower than the measured one"]}, "run_times": ["structure search with the learned potential PET-MAD (80 atoms): 402 s on 16 vCPUs (AMD EPYC).", "r²SCAN relaxation in our DFT code (80 atoms): 79 s on 16 vCPUs (AMD EPYC).", "r²SCAN single point in our DFT code (80 atoms): 152 s on 16 vCPUs (AMD EPYC)."]}